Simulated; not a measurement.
{"formula": "C10H13Cl3S2Se", "space_group": "P-1", "property": "Bader charges", "method": {"name": "r²SCAN+rVV10, with Bader's analysis of the density", "program": "our DFT code", "known_error": "In our tests on over 100 crystals, our DFT code's and VASP's mean charges of an element differed by 0.01 e in the median, and by about 0.3 e at most, in perchlorates, where our DFT code's match a calculation with all the electrons."}, "notes": ["Sites are numbered by element in the order of the structure's list, and are given only where an element's atoms differ by 0.05 e or more.", "A Bader charge is not an oxidation state: in a salt it's usually smaller, and in an alloy it also counts how the atoms share the space.", "Our own script averages the atoms' charges, and gives any maximum of the density on a bond between two like atoms of a non-metal or metalloid to those atoms.", "The remaining notes are on the crystal's structure and ground state.", "In a crystal of molecules, the gap in r²SCAN+rVV10 was typically 35 to 45% narrower than by G₀W₀ in our tests."], "values": {"mean_charges_e": {"C": -0.08, "H": 0.09, "Se": 0.62, "S": 0.23, "Cl": -0.48}, "charges_of_unlike_sites_e": {"C1": -0.02, "C2": -0.04, "C3": -0.13, "C4": -0.02, "C5": -0.03, "C6": -0.02, "C7": -0.16, "C8": -0.04, "C9": -0.16, "C10": -0.19, "H1": 0.13, "H2": 0.11, "H3": 0.11, "H4": 0.08, "H5": 0.11, "H6": 0.08, "H7": 0.08, "H8": 0.09, "H9": 0.08, "H10": 0.07, "H11": 0.07, "H12": 0.07, "H13": 0.13, "S1": 0.37, "S2": 0.08, "Cl1": -0.46, "Cl2": -0.54, "Cl3": -0.45}, "mean_basin_volumes_Å3": {"C": 10.3, "H": 6.3, "Se": 23.7, "S": 22.1, "Cl": 31.2}}, "structure": {"cell": {"a": 7.552, "b": 9.14, "c": 10.848, "alpha": 95.3, "beta": 96.45, "gamma": 106.57}, "sites": [["C", "2i", 0.009, 0.1147, 0.1655], ["C", "2i", 0.0915, 0.7327, 0.0276], ["C", "2i", 0.0827, 0.0394, 0.2682], ["C", "2i", 0.0831, 0.3285, 0.0447], ["C", "2i", 0.1313, 0.2519, 0.1421], ["C", "2i", 0.1655, 0.9466, 0.907], ["C", "2i", 0.1869, 0.2876, 0.458], ["C", "2i", 0.2148, 0.8691, 0.0035], ["C", "2i", 0.3013, 0.6325, 0.7463], ["C", "2i", 0.3169, 0.3046, 0.224], ["H", "2i", 0.0127, 0.9962, 0.6642], ["H", "2i", 0.0609, 0.3043, 0.4102], ["H", "2i", 0.128, 0.9417, 0.2341], ["H", "2i", 0.1317, 0.6745, 0.1037], ["H", "2i", 0.1567, 0.2204, 0.535], ["H", "2i", 0.1811, 0.4336, 0.0259], ["H", "2i", 0.1809, 0.6437, 0.7886], ["H", "2i", 0.2613, 0.0527, 0.8881], ["H", "2i", 0.2912, 0.3979, 0.4921], ["H", "2i", 0.2902, 0.5108, 0.7265], ["H", "2i", 0.3064, 0.6882, 0.6613], ["H", "2i", 0.3505, 0.9155, 0.0608], ["H", "2i", 0.3563, 0.4246, 0.2671], ["Se", "2i", 0.4037, 0.8126, 0.3761], ["S", "2i", 0.2892, 0.1834, 0.3528], ["S", "2i", 0.4964, 0.2716, 0.1393], ["Cl", "2i", 0.1226, 0.6214, 0.3446], ["Cl", "2i", 0.2839, 0.954, 0.5629], ["Cl", "2i", 0.4748, 0.2923, 0.7822]], "relaxed_in": "r²SCAN+rVV10", "starting_structure": "a measured one from the Crystallography Open Database"}, "ground_state": {"method": "r²SCAN+rVV10", "program": "our DFT code", "energy_above_hull_meV_per_atom": 103, "magnetic_order": "none"}, "run_times": {"this_property": ["Our DFT code, r²SCAN+rVV10 single point with Bader charges (58 atoms, 60 k-points): 58 s on 16 vCPUs (Intel Xeon)."]}}